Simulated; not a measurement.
{"formula": "HfZrAg6", "space_group": "Pmm2", "property": "optical response and colour of a metal", "method": {"name": "r²SCAN", "program": "dft", "known_error": "In our tests on 21 metals, its reflectance near 633 nm missed the measured one by 4 percentage points in the median, but by 19 to 28 in copper, TiN and AuAl₂, and in an earlier test by 38 in VN."}, "notes": ["The spectrum is that of independent particles, without local fields or spin–orbit coupling. The free electrons' damping isn't calculated, but taken as 0.1 eV. The transitions between bands are smeared by 0.1 eV, and their lifetimes, which would smooth peaks and dips, are left out.", "A reflectance is a flat surface's at normal incidence, and the colour is that of its mirror reflection in daylight. They and ε are means over polarisations. The film is free-standing and has that mean ε, and the sunlight is AM1.5G. The sphere is far smaller than the wavelength, and a value for a range is a mean over photon energy.", "r²SCAN puts the filled d bands of Ag too high, so any transitions from them begin too low, in a true metal by some tenths of an eV.", "The lowest plasmon is taken as the first energy at which ε₁ rises through zero with an ε₂ under 2, or under 5 if that zero is sharp. The strongest peak of energy loss can lie far higher. Over 8 eV ε₁ often grazes zero, so the plasmon can be many eV wide, and another zero could have counted. Its energy hasn't been tested against measurement."], "values": {"unscreened_plasma_energy_of_free_electrons_eV": 3.9, "least_unscreened_plasma_energy_over_polarisations_eV": 3.31, "polarisation_of_plasmon_and_onset": "along b", "lowest_plasmon_eV": 10.43, "interband_onset_eV": null, "reflectance_percent": {"450 nm": 46, "550 nm": 54, "633 nm": 54, "650 nm": 54}, "permittivity_at_633_nm": {"ε1": -0.13, "ε2": 18}, "interband_ε2": {"0.5 eV": 48, "0.75 eV": 36, "1 eV": 30, "1.25 eV": 22, "1.5 eV": 20, "2 eV": 18, "3 eV": 9.7, "5 eV": 8.8}, "plasmonic_quality_−ε1/ε2_at_633_nm": 0.01, "colour_CIELAB": {"L*": 78, "a*": -1, "b*": 7, "C*": 7}, "sunlight_absorbed_by_an_opaque_piece_percent": 43, "daylight_through_a_10_nm_film_percent": 28, "width_of_hyperbolic_range_eV": 0.0, "absorption_of_a_small_sphere_in_water_um2_per_um3": {"400 to 700 nm": 21, "700 to 1350 nm": 5.5}, "mean_interband_ε2_from_800_to_2500_nm": 30}, "structure": {"cell": {"a": 4.831, "b": 6.045, "c": 4.957}, "sites": [["Hf", "1a", 0, 0, 0], ["Zr", "1d", 0.5, 0.5, 0.3141], ["Ag", "1b", 0, 0.5, 0.984], ["Ag", "1c", 0.5, 0, 0.3259], ["Ag", "2g", 0, 0.2508, 0.4932], ["Ag", "2h", 0.5, 0.2445, 0.821]], "relaxed_in": "r²SCAN", "starting_structure": "a calculated one from the Open Quantum Materials Database"}, "ground_state": {"method": "r²SCAN", "program": "dft", "energy_above_hull_meV_per_atom": 60, "magnetic_order": "none"}, "notes_on_the_results": {"notes": ["The free electrons' plasma energy is 3.90 eV (3.4 along a, 4.8 along b and 3.3 along c). The plasmon is given for light polarised along b, where the crystal conducts best. That polarisation's ε₁ first rises through zero at 3.36 eV, but with an ε₂ of 6.0 that is too damped to count as a plasmon. The lowest zero that is sharp, or has little loss, is the plasmon at 10.43 eV.", "Up to 8 eV, the mean ε₂ of the transitions between bands has a local peak of 13 at 4.6 eV. For light polarised along b, the ε₂ of the transitions between bands is already over 1 at 0.3 eV, the lowest energy that is looked at, so no onset is given. A clear window, in which it stays under 1 just above the plasmon, is looked for only where the plasmon lies under 5 eV.", "At 633 nm, by axis, ε is 4.8 + 21i along a, −5.3 + 11i along b and 0.16 + 23i along c. Depending on the polarisation, it reflects 51% along a, 56% along b and 56% along c, a contrast of 5 points.", "Between 0.5 and 5 eV, a small sphere of it in water absorbs with its most prominent peak at 3.52 eV, where its cross-section for each volume is 37 μm² per μm³ and ε is 1.2 + 5.5i for the polarisation that absorbs most. By 5 eV that cross-section has risen further, to 62. The sphere's plasmon needs ε₁ near −3.5 and a small ε₂.", "From 0.69 eV to 2.09 eV, ε₁ is negative for one polarisation and positive for another, and that is the widest of several such stretches. But to count as hyperbolic it has to be larger in size than ε₂ in both, and no such range is 0.05 eV wide. Within that stretch it comes nearest at 1.24 eV, where ε is −3.5 + 23i along a, −25 + 21i along b and 10 + 27i along c."]}, "run_times": {"this_property": ["r²SCAN single point with independent-particle optics (8 atoms, 420 k-points, 210-point k-mesh for the optics, 131 bands, k·p interpolation between the k-points): 1.9 min on 4 vCPUs (Intel Xeon)."]}}